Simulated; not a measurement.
{"formula": "Ga7AlSb8", "space_group": "F-43m", "property": "Bader charges", "method": {"name": "r²SCAN+rVV10, with Bader's analysis of the density", "program": "our DFT code", "known_error": "In our tests on over 100 crystals, our DFT code's and VASP's mean charges of an element differed by 0.01 e in the median, and by about 0.3 e at most, in perchlorates, where our DFT code's match a calculation with all the electrons."}, "notes": ["Sites are numbered by element in the order of the structure's list, and are given only where an element's atoms differ by 0.05 e or more.", "A Bader charge is not an oxidation state: in a salt it's usually smaller, and in an alloy it also counts how the atoms share the space.", "Our own script averages the atoms' charges, and gives any maximum of the density on a bond between two like atoms of a non-metal or metalloid to those atoms.", "The values leave out spin–orbit coupling.", "The remaining notes are on the crystal's structure and ground state.", "Without spin–orbit coupling, a narrow gap in r²SCAN+rVV10 of a compound of Sb, Te, Hg or Tl can be too wide as well as too narrow.", "With spin–orbit coupling a gap in r²SCAN+rVV10 is usually too narrow, so it needn't be nearer the real one than the gap without."], "structure": {"cell": {"a": 12.222}, "sites": [["Ga", "4a", 0, 0, 0], ["Ga", "24g", 0.0002, 0.25, 0.25], ["Al", "4b", 0.5, 0.5, 0.5], ["Sb", "16e", 0.3746, 0.3746, 0.3746], ["Sb", "16e", 0.875, 0.875, 0.875]], "relaxed_in": "r²SCAN+rVV10", "starting_structure": "an ordered model of a disordered alloy, made by putting other elements into a structure from the Materials Project or the Crystallography Open Database and relaxing it with the learned potential PET-OMat"}, "values": {"mean_charges_e": {"Ga": 0.37, "Al": 1.81, "Sb": -0.55}, "charges_of_unlike_sites_e": {"Sb1": -0.74, "Sb2": -0.37}, "mean_basin_volumes_Å3": {"Ga": 20.6, "Al": 10.0, "Sb": 37.8}}, "ground_state": {"method": "r²SCAN+rVV10", "program": "our DFT code", "energy_above_hull_meV_per_atom": 1, "magnetic_order": "none"}, "run_times": {"this_property": ["Our DFT code, r²SCAN+rVV10 single point with Bader charges (16 atoms, 5×5×5 k-mesh): 49 s on 4 vCPUs (Intel Xeon)."]}}